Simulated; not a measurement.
{"defect": "W in place of Ga", "passivant": "F", "place": "2.4 Å into the amorphous InGaZnO₄ from interface 1, amorphous InGaZnO₄ under amorphous Al₂O₃", "stack": "amorphous Al₂O₃ on amorphous InGaZnO₄", "series": ["F beside W on the Ga site of amorphous InGaZnO₄ in a stack of amorphous Al₂O₃ on amorphous InGaZnO₄, by its depth at interface 1, amorphous InGaZnO₄ under amorphous Al₂O₃"], "model": "The clean cell has 270 atoms and is 11.0 × 11.0 Å in the plane. It repeats 14 Å of amorphous InGaZnO₄ and 11 Å of amorphous Al₂O₃, with no vacuum. The periodic stack has 14 Å of amorphous InGaZnO₄ and 11 Å of amorphous Al₂O₃, with two abrupt interfaces and no hydrogen. Both glasses were melted and quenched together, with walls to keep their cations from mixing, on the learned potential NEP89, and then annealed on the learned potential PET-MAD, while a restraint kept the layers from polarising along the normal. This one was chosen from 8 that r²SCAN relaxed, by their energies, gaps, built-in fields and odd coordinations. r²SCAN aged it by keeping whichever of 630 local disturbances lowered it, and relaxed its atoms and its period at a fixed area. The disorder of so small a cell leaves a built-in field of about 0.4 V/nm in the amorphous InGaZnO₄, in r²SCAN. It is one model of many possible local structures.", "method": "Plane-wave PAW DFT in our DFT code, with waves that fade out about a cutoff of 510 eV and end at 561, the one k-point (¼, ¼, ¼) and 0.01 eV of Gaussian smearing. The meta-GGA r²SCAN and the screened hybrid HSE06 each relaxed all the atoms, at a fixed lattice. The learned potential PET-MAD, which knows no charge, relaxed 82 starts of the bare defect and 80 with the passivant, and proposed their forms. Rough neutral single points, and then the relaxed states' orbitals, suggested which charges could be stable with the Fermi level between about 0.0 and 2.9 eV on HSE06's scale below. No charge past ±4 was tried, nor past ±2 in a cell that differs from the clean one only by an O atom or an added H. r²SCAN relaxed the likeliest forms, and any that were built by rule, with the charge +3, +2, +1 or 0 when bare and +2, +1 or 0 with the passivant. In each charge that the bare defect or the passivated one held, it also relaxed any new form among the lowest two that another learned potential found from those forms and 32 or more distortions. For the bare and the passivated defect that search had two rounds, whose starts and forms are counted together, repeats included. The second had more and other distortions, and handed up to twice as many forms to r²SCAN. In the end, in the model of the images, one Gaussian and its dipole were replaced, unless that gave a lower energy, by three Gaussian charges of either sign, at the defect's centre and 4 Å above and below it, which add up to its own and are fitted to the far atoms' potential. The forms were then ranked again. HSE06 relaxed the lowest of them, and further starts. Each charge's lowest state was then solved again with a free spin and a search for lower electronic states. A charge counts only if it stays at the defect, and its periodic images are removed by this study's own solution of Komsa and Pasquarello's model for layered dielectrics. The single points are only of the charges that HSE06 holds. So small a cell can't show a shallow level. A layer's band edges are calculated apart, in the same functional on a k-mesh, and lined up by the potential at its inner atoms. They are the bulk material's, and lack a thin layer's confinement, though a monolayer's are those of the lone sheet. A crystal's have r²SCAN's shift from spin–orbit coupling, which nothing else has, and a glass's lie in the tails of its bands. No energy has vibrations or temperature.", "known_errors": "Against 10 measured activation energies of H₂'s reaction with dangling bonds and of the H's loss, with zero-point terms, HSE06 was 0.35 eV off on average (16% of their size). That missed our marks, but beat predicting no change between like cases. The others' mean misses were: HISS 0.36 eV (17%), r²SCAN 0.39 eV (18%). At the Si and Ge of a channel, its barriers counted from H₂ in the gas were on average 0.33 eV too low (21%), and its energies to free an H atom 0.48 eV too high (18%). Some of the measured barriers count from H₂ dissolved in the oxide, which could move that first error by 0.1 eV (6%) either way. Those are all in Si, SiGe, SiC or SiO₂, and no other material's, passivant's or step's energy was checked. r²SCAN's anharmonic X–H stretches were on average 2.6% from 12 measured ones, some of them on free surfaces. That failed our check, as it did no better between like cases than predicting no change. Against 10 measured levels of dangling bonds at Si and SiC under SiO₂, HSE06 was 0.58 eV off on average (28% of the gap). That failed our check, as it did no better between like cases than predicting no change. On Si its +1/0 levels were on average 0.31 eV too low (28%), and its 0/−1 levels 0.13 eV too high (12%). On SiC those of a C adatom over a second-layer C, which may not be the measured centre, were 2.01 eV too high (62%). Against 46 measured levels of main-group defects in bulk crystals, placed in the middle of such stacks' channels, HSE06 gave a value for 43, and was 0.13 eV off on average (7% of the gap). That missed our marks, but beat predicting no change between like cases. Against 24 measured levels of transition metals placed likewise, HSE06 was 0.18 eV off on average (13% of the gap). That passed our check. Against 9 measured levels in insulators, which are less surely assigned, HSE06 gave a value for 7, and was 0.54 eV off on average (8% of the insulator's calculated gap), mostly too low. That missed our marks, but beat predicting no change between like cases. Against 36 measured valence offsets at insulators, HSE06 was 0.73 eV off on average (36% of their size), mostly too low. That missed our marks, but beat predicting no change between like cases. HSE06's isotropic hyperfine couplings were a median of 22% from 9 measured ones. That missed our marks, but beat predicting no change between like cases. This stack's HSE06 barrier for holes from amorphous InGaZnO₄ into amorphous Al₂O₃, as a mean over its interfaces, is 1.21 eV (127%) under one laboratory's measurement, and has the opposite sign, so which side's band edge is the higher is probably wrong here. A 4×4 k-mesh moved r²SCAN's formation energies of seven defects by up to 0.03 eV (about 1%) in a stack on Si that is 12 Å wide, and a Si vacancy's by 0.18 eV (about 5%) in one of 11 Å. The search for forms had one round unless the method says two, and it can miss a lower one, above all in a glass. After one round, a harder search put some charge over 0.1 eV lower in r²SCAN in 18 of 70 random defects, by 0.55 eV on average (19% of those formation energies) and up to 1.3. After two, a third round did so in 8 of 50 others, by 0.47 eV on average (23% of those formation energies) and up to 1.0. A state with fewer than two unpaired electrons had our DFT code's light search for lower electronic states, and its standard one lowered none of 180 such states. In 139 defects, VASP's r²SCAN levels on the same structures differed by 0.02 eV on average (0.8% of the first layer's HSE06 gap). In 73 cases drawn at random, a wider search from another seed found a passivated form over 0.1 eV lower in r²SCAN for 21, by up to 3.44 eV (74% of its binding energy). In 69 cases, VASP's r²SCAN binding energy on the same structures differed by 0.03 eV on average (0.5%).", "notes": ["The lone interstitial: In HSE06's charge −1 it brings the new bonds Ga6–O258, In21–O75, In23–O237, In30–O237, In33–F271, In36–F271, Zn41–O237, Zn54–O75, Zn56–O224, Zn56–F271 and O82–Al176. Charge +1 is lower in part of the gap, with holes in a new bond between two of the stack's anions beside the F. At the valence edge only the ion is used, since such a glass can trap holes in that way by itself. In HSE06's charge −1 the stack has rebonded well beyond the defect, and an atom over 5 Å away has moved by over 1 Å. Its energy and levels include that rearrangement.", "In HSE06 the valence band of amorphous Al₂O₃ reaches into the gap of amorphous InGaZnO₄, to 0.41 eV, so a level or a Fermi level under that lies in that band.", "Bare: A level within about 1 eV of an edge of amorphous InGaZnO₄ may be that of a carrier which the glass traps by itself, beside the defect.", "With the passivant: In HSE06 these atoms have left their sites in the clean stack, by up to 1.6 Å: in charge +2, Ga6. The energies and levels of such a charge include that rearrangement.", "With the passivant: None of the other charges that were tried gave HSE06 a deep level in that range. This cell can't show a shallow level."], "conventions": "Edges, levels and orbitals count from each functional's own valence edge of amorphous InGaZnO₄, where that layer comes nearest to the bare defect, though a lone interstitial inside that layer counts from the edge at its own place. A built-in field makes that edge vary with depth, which moves any energy that changes the charge. A binding energy is what it takes to remove the passivant, and a reaction energy is negative where passivation gives energy off. An energy at an edge or at mid-gap has the Fermi level there in amorphous InGaZnO₄, and each defect in its lowest held charge. Atoms keep their numbers in the clean stack, added ones follow those, and z runs across the layers. Each near atom is at its periodic image nearest the defect, so a bond may cross the cell's edge. An IAO charge is an atom's charge in our DFT code's intrinsic atomic orbitals.", "band_edges_eV": {"HSE06": {"amorphous InGaZnO₄": {"valence": 0.0, "conduction": 2.62}, "amorphous Al₂O₃": {"valence": 0.41, "conduction": 5.85}}, "HISS": {"amorphous InGaZnO₄": {"valence": 0.0, "conduction": 3.55}, "amorphous Al₂O₃": {"valence": 0.35, "conduction": 6.85}}, "TASK": {"amorphous InGaZnO₄": {"valence": 0.0, "conduction": 2.47}, "amorphous Al₂O₃": {"valence": 0.32, "conduction": 6.43}}, "r²SCAN": {"amorphous InGaZnO₄": {"valence": 0.0, "conduction": 1.51}, "amorphous Al₂O₃": {"valence": 0.38, "conduction": 4.76}}}, "binding_energy_eV": {"against a free F atom": {"with both in charge +2": {"HSE06": 5.58, "HISS": 5.63, "r²SCAN": 6.1}, "at the valence edge": {"HSE06": 3.06, "HISS": 2.84, "r²SCAN": 4.28}, "at mid-gap": {"HSE06": 4.38, "HISS": 4.62, "r²SCAN": 5.03}, "at the conduction edge": {"HSE06": 5.58, "HISS": 5.63, "r²SCAN": 5.79}}, "against interstitial F, as found at one place 6.3 Å into the amorphous InGaZnO₄": {"at mid-gap, with that in its lowest charge, which in HSE06 is +1": {"HSE06": 2.06}}}, "reaction_energy_at_mid-gap_eV": {"exchanging atoms with F₂ molecules": {"HSE06": -3.6, "HISS": -3.97, "r²SCAN": -4.18}, "from HF, giving off 1/2 H₂": {"HSE06": -0.69, "HISS": -0.93, "r²SCAN": -1.36}}, "effect on the gap of amorphous InGaZnO₄": {"bare, it has a deep level in the gap; with the passivant, it has the charge +2 across the gap, as a fixed charge or an ionised donor": ["HSE06", "HISS"], "bare, it has the charge +3 across the gap, as a fixed charge or an ionised donor; with the passivant, it has the charge +2 across the gap, as a fixed charge or an ionised donor": ["r²SCAN"]}, "lowest_held_charges_as_the_Fermi_level_rises_through_that_gap": {"bare": {"HSE06": ["+3", "+2"], "HISS": ["+3", "+2"], "TASK": ["+3", "+2"], "r²SCAN": ["+3"]}, "passivated": {"HSE06": ["+2"], "HISS": ["+2"], "r²SCAN": ["+2"]}}, "charge_transition_levels_eV": {"bare": {"+3/+2": {"HSE06": 2.52, "HISS": 2.79, "TASK": 2.21, "r²SCAN": 1.82}}, "passivated": "No deep level was found."}, "agreement_of_the_functionals": {"spread_of_the_binding_energy_at_mid-gap": "0.65 eV, or 15% of HSE06's binding energy", "all_give_the_reaction_with_the_elements_one_sign": true, "all_give_one_effect_on_the_gap": false}, "bare_at_mid-gap_in_HSE06": [{"charge": "+3", "net_spin_moment_mu_B": 0, "atoms": [{"atom": "W271", "bonds_angstrom": {"O266": 1.764, "O268": 1.852, "O138": 1.858, "O103": 1.953, "O74": 2.117, "O224": 2.18}, "iao_charge": 1.99}, {"atom": "Ga6", "bonds_angstrom": {"O258": 1.816, "O224": 1.841, "O85": 1.857, "O103": 1.925}, "bond_angles_degrees": [82.6, 100.8, 114.3, 118.3, 118.6, 122.7], "iao_charge": 1.08, "iao_charge_in_the_clean_stack": 1.07}, {"atom": "O266", "bonds_angstrom": {"W271": 1.764, "Zn47": 2.237}, "bond_angles_degrees": [104.4], "iao_charge": -0.73, "iao_charge_in_the_clean_stack": -1.01}, {"atom": "Ga13", "bonds_angstrom": {"O245": 1.805, "O129": 1.837, "O85": 1.86, "O95": 1.879}, "bond_angles_degrees": [99.7, 102.6, 103.2, 106.6, 107.5, 135.1], "iao_charge": 1.05, "iao_charge_in_the_clean_stack": 1.02}, {"atom": "O258", "bonds_angstrom": {"Ga6": 1.816, "Zn50": 1.964, "In23": 2.119}, "bond_angles_degrees": [102.1, 107.9, 139.8], "iao_charge": -0.93, "iao_charge_in_the_clean_stack": -0.93}, {"atom": "Ga14", "bonds_angstrom": {"O84": 1.814, "O264": 1.831, "O260": 1.928, "O115": 2.005}, "bond_angles_degrees": [81.5, 97.6, 104.9, 111.6, 121.6, 132.4], "iao_charge": 1.12, "iao_charge_in_the_clean_stack": 1.07}, {"atom": "O138", "bonds_angstrom": {"W271": 1.858, "Zn44": 2.087, "In38": 2.218}, "bond_angles_degrees": [100.7, 101.3, 129.2], "iao_charge": -0.83, "iao_charge_in_the_clean_stack": -0.88}, {"atom": "Zn50", "bonds_angstrom": {"O195": 1.94, "O258": 1.964, "O243": 1.983, "O75": 2.035}, "bond_angles_degrees": [82.4, 92.7, 97.2, 121.7, 126.2, 137.7], "iao_charge": 1.52, "iao_charge_in_the_clean_stack": 1.53}], "new_bonds_angstrom": {"Ga6–O258": 1.82, "Ga14–O115": 2.0, "Zn60–O126": 2.23, "O74–W271": 2.12, "O103–W271": 1.95, "O138–W271": 1.86, "Al146–O213": 2.09, "O224–W271": 2.18, "O266–W271": 1.76, "O268–W271": 1.85}, "broken_bonds_angstrom": {"Ga6–O266": 3.59, "Ga13–O258": 2.99, "Ga14–O138": 3.01, "Zn50–O224": 3.45, "Zn60–O129": 2.47}, "largest_move_of_a_host_atom_angstrom": {"within 5 Å": 1.1, "beyond": 0.45}, "localised_orbitals": [{"eV": 3.46, "spin": "both", "filling": 0.0, "share_on_the_near_atoms": 0.66, "largest_shares": {"W271": 0.36, "O266": 0.06}}, {"eV": 3.85, "spin": "both", "filling": 0.0, "share_on_the_near_atoms": 0.51, "largest_shares": {"W271": 0.25, "O266": 0.04, "In38": 0.04}}, {"eV": 4.83, "spin": "both", "filling": 0.0, "share_on_the_near_atoms": 0.61, "largest_shares": {"W271": 0.32, "O266": 0.07, "O138": 0.06, "O268": 0.05}}], "included_correction_for_periodic_images_eV": 0.86}], "passivated_in_HSE06": [{"charge": "+2", "net_spin_moment_mu_B": 0, "atoms": [{"atom": "W271", "bonds_angstrom": {"O268": 1.816, "O138": 1.873, "O266": 1.884, "O74": 1.899, "O132": 1.965, "O103": 2.012}, "iao_charge": 2.05}, {"atom": "F272", "bonds_angstrom": {"Zn53": 2.021, "Ga12": 2.052}, "bond_angles_degrees": [121.3], "iao_charge": -0.61}, {"atom": "Ga6", "bonds_angstrom": {"O258": 1.915, "O78": 1.932, "O103": 1.947, "O85": 1.962, "O224": 2.053}, "iao_charge": 1.1, "iao_charge_in_the_clean_stack": 1.07}, {"atom": "O266", "bonds_angstrom": {"W271": 1.884, "Zn59": 2.042, "In38": 2.21}, "bond_angles_degrees": [91.9, 100.5, 130.9], "iao_charge": -0.88, "iao_charge_in_the_clean_stack": -1.01}, {"atom": "Ga12", "bonds_angstrom": {"O83": 1.816, "O74": 1.818, "O119": 1.865, "O259": 2.045, "F272": 2.052}, "iao_charge": 1.14, "iao_charge_in_the_clean_stack": 1.11}, {"atom": "O268", "bonds_angstrom": {"W271": 1.816, "Zn47": 2.082, "Al180": 2.091}, "bond_angles_degrees": [98.1, 116.4, 140.1], "iao_charge": -0.78, "iao_charge_in_the_clean_stack": -0.85}, {"atom": "Ga18", "bonds_angstrom": {"O246": 1.805, "O253": 1.816, "O85": 1.868, "O193": 1.934}, "bond_angles_degrees": [97.3, 104.5, 109.1, 110.5, 114.8, 120.3], "iao_charge": 1.09, "iao_charge_in_the_clean_stack": 1.08}, {"atom": "O78", "bonds_angstrom": {"Ga6": 1.932, "In30": 2.09, "In40": 2.157}, "bond_angles_degrees": [100.6, 119.5, 138.6], "iao_charge": -0.82, "iao_charge_in_the_clean_stack": -0.83}], "new_bonds_angstrom": {"Ga1–O91": 2.08, "Ga1–O265": 2.06, "Ga6–O78": 1.93, "Ga6–O258": 1.91, "Ga12–F272": 2.05, "Ga18–O193": 1.93, "In21–O72": 2.37, "In23–O232": 2.21, "In24–O224": 2.19, "In37–O218": 2.31, "In38–O266": 2.21, "In39–O117": 2.22, "Zn42–O195": 2.23, "Zn44–O104": 1.89, "Zn47–O268": 2.08, "Zn53–F272": 2.02, "O74–W271": 1.9, "O103–W271": 2.01, "O132–W271": 1.96, "O138–W271": 1.87, "O266–W271": 1.88, "O268–W271": 1.82}, "broken_bonds_angstrom": {"Ga6–O266": 3.39, "Ga12–O268": 3.14, "Ga18–O78": 3.14, "In22–O65": 3.24, "In24–O132": 2.85, "In29–O104": 3.46, "In29–O245": 2.66, "In35–O91": 3.74, "In37–O100": 3.13, "In38–O104": 4.0, "In38–O138": 3.59, "In39–O72": 3.52, "Zn41–O132": 2.92, "Zn44–O74": 2.95, "Zn47–O266": 3.37, "Zn60–O263": 3.12}, "largest_move_of_a_host_atom_angstrom": {"within 5 Å": 1.61, "beyond": 0.88}, "localised_orbitals": [{"eV": 3.96, "spin": "both", "filling": 0.0, "share_on_the_near_atoms": 0.72, "largest_shares": {"W271": 0.44, "O74": 0.07}}, {"eV": 4.1, "spin": "both", "filling": 0.0, "share_on_the_near_atoms": 0.61, "largest_shares": {"W271": 0.36, "O268": 0.08}}, {"eV": 4.31, "spin": "both", "filling": 0.0, "share_on_the_near_atoms": 0.66, "largest_shares": {"W271": 0.38, "O268": 0.08}}], "included_correction_for_periodic_images_eV": 0.17, "near_atoms_angstrom": {"O74": [0.46, 0.06, 0.15], "Ga12": [-0.69, 0.56, 1.46], "W271": [1.79, -1.3, 0.11], "F272": [-1.79, 1.3, -0.11], "O103": [0.54, -2.51, -0.91], "O132": [2.16, -0.44, -1.62], "O268": [1.24, -1.9, 1.73], "O119": [-2.18, -0.5, 1.82], "Zn53": [-0.91, 2.33, -1.61], "O138": [3.0, -0.13, 0.91], "O259": [0.41, 0.33, 3.17], "O83": [-1.06, 2.14, 2.28], "O253": [-0.52, 3.67, -0.16], "In40": [-1.37, -3.59, -0.08], "O266": [3.28, -2.38, -0.31], "Al180": [1.09, -1.26, 3.71], "Ga7": [-3.87, 0.19, 1.37], "Ga8": [-1.71, 3.56, 1.24], "O102": [-4.23, 0.49, -0.43], "Ga6": [0.93, -3.91, -2.21], "O218": [-2.61, 3.07, -2.29], "O224": [2.25, -2.62, -3.1], "O193": [2.36, 3.93, 0.83], "Zn47": [1.51, -3.94, 2.1], "In38": [3.86, -1.54, -2.27], "O246": [0.32, -4.67, 0.87], "Ga18": [0.86, 4.84, 0.01], "O117": [-3.56, 3.32, 0.9], "O78": [-0.9, -4.49, -1.98], "In39": [-4.22, 2.46, -1.04], "Zn59": [5.21, -2.31, 0.37], "O85": [1.76, 5.47, -1.5], "In30": [-2.21, 5.11, -2.81], "O258": [1.24, -4.76, -3.89]}}], "higher_forms_with_the_passivant": {"charge +2": {"r²SCAN": [{"eV_higher": 1.23, "net_spin_moment_mu_B": 0, "new_bonds_angstrom": {"Ga6–O258": 1.92, "Ga12–F272": 2.01, "In39–O117": 2.27, "Zn53–F272": 2.03, "O74–W271": 2.12, "O103–W271": 2.06, "O132–W271": 1.95, "O138–W271": 1.95, "O266–W271": 1.8, "O268–W271": 1.79}, "broken_bonds_angstrom": {"Ga6–O266": 2.77, "In24–O132": 3.17, "In25–O117": 2.55, "In38–O138": 2.74, "In39–O72": 3.12, "Zn41–O132": 2.48, "Zn59–O266": 3.01, "Zn60–O263": 2.7, "Al180–O268": 2.59}}, {"eV_higher": 1.47, "net_spin_moment_mu_B": 0, "new_bonds_angstrom": {"Ga6–O258": 1.89, "Ga12–F272": 1.94, "Zn47–O240": 2.22, "Zn53–F272": 2.07, "O74–W271": 2.01, "O103–W271": 1.89, "O138–W271": 1.95, "O266–W271": 1.78, "O268–W271": 1.74}, "broken_bonds_angstrom": {"Ga6–O266": 2.84, "Ga12–O268": 2.87, "In38–O138": 2.71, "In40–O103": 2.78, "Zn47–O266": 3.01}}, {"eV_higher": 1.66, "net_spin_moment_mu_B": 0, "new_bonds_angstrom": {"Ga6–O258": 2.08, "Ga12–F272": 2.17, "Zn41–F272": 2.15, "O74–W271": 2.11, "O103–W271": 2.03, "O132–W271": 2.02, "O138–W271": 1.97, "O266–W271": 1.91, "O268–W271": 1.79, "W271–F272": 2.12}, "broken_bonds_angstrom": {"Ga12–O268": 2.7, "In24–O132": 3.11, "In38–O138": 2.69, "Zn47–O266": 3.14, "Zn60–O263": 2.41}}]}}, "charges_tried_and_not_held_with_the_passivant": {"HSE06": {"+1": "an electron lay in the stack's own empty states, wholly or in part"}, "r²SCAN": {"+1": "an electron lay in the stack's own empty states, wholly or in part", "0": "an electron lay in the stack's own empty states, wholly or in part"}}, "run_times": ["r²SCAN relaxation in our DFT code, 57 runs (270 to 271 atoms): 71 to 753 s each on 16 vCPUs (AMD EPYC, Intel Xeon, Intel Xeon 6975P-C).", "search of the defect's forms with the learned potential PET-MAD, 6 runs (270 to 271 atoms): 334 to 718 s each on 16 vCPUs (AMD EPYC, Intel Xeon).", "r²SCAN single point with a search for lower states in our DFT code, 9 runs (270 to 271 atoms): 135 to 646 s each on 16 vCPUs (AMD EPYC, Intel Xeon).", "r²SCAN rough single points on the proposed forms in our DFT code, 20 runs (270 to 271 atoms): 34 to 252 s each on 16 vCPUs (AMD EPYC, Intel Xeon).", "relaxations with a learned potential, and not DFT, 10 runs (270 to 271 atoms): 10 to 22 s each on one shared H100.", "HSE06 relaxation in our DFT code, 6 runs (270 to 271 atoms): 19 to 38 s each on one H200.", "HSE06 single point with a search for lower states in our DFT code, 5 runs (270 to 271 atoms): 34 to 41 s each on one H200.", "HSE06 relaxation in our DFT code, 4 runs (270 to 271 atoms): 21 to 40 s each on one H100.", "HSE06 single point with a search for lower states in our DFT code (270 atoms): 59 s on one H100.", "HSE06 relaxation in our DFT code, 3 runs (271 atoms): 456 to 790 s each on 16 vCPUs (AMD EPYC).", "HSE06 relaxation in our DFT code (271 atoms): 880 s on 32 vCPUs (Intel Xeon).", "HSE06 single point with a search for lower states in our DFT code (271 atoms): 770 s on 32 vCPUs (AMD EPYC).", "HISS single point with a search for lower states in our DFT code, 2 runs (270 atoms): 71 to 109 s each on one H200.", "HISS single point with a search for lower states in our DFT code, 2 runs (270 to 271 atoms): 57 to 63 s each on one H100.", "TASK single point with a search for lower states in our DFT code, 3 runs (270 atoms): 129 to 485 s each on 16 vCPUs (AMD EPYC)."]}